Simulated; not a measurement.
{"material": "amorphous SiO₂/largely crystalline HfO₂ with an oxide layer of 50% Ra and 50% Yb", "family": "dipole layers between amorphous silica and largely crystalline hafnia", "design": {"dopant": "Yb", "codopant": "Ra", "share": 50}, "added_cations_1e14_per_cm2": {"Ra": 3.63, "Yb": 3.63}, "method": "Learned potentials made this structure. NEP89 quenched the two films, and PET-MAD relaxed them, and then, with every mass set to 25 u, melted the middle of the stack at 5000 K, held it at 3200 K for 4.5 ps, cooled it to 1400 K in 9 ps and then to 100 K, and relaxed it. r²SCAN in VASP at 420 eV (PAW, Γ point, dipole correction) then relaxed it for up to 12 steps, towards 0.12 eV/Å. Atoms tagged 0 stayed where the potentials put them, and those tagged 2 moved as one body. A threshold shift is the vacuum step of a blank, which is the same stack with a layer of HfO₂, less this stack's. The learned potential is poor for open 4f shells, so it melted Lu in place of Yb, and only the DFT relaxation tells the two apart. There Yb is trivalent, with its 4f electrons held in the core, so their levels are left out of the gap. Our DFT code has no PAW file of Eu, Gd or Yb with 4f in the core, so VASP calculated these cells. The undoped ones are our DFT code's.", "check_against_measurements": "This method missed its check: for six elements, differences between mean shifts were 0.32 V off, where 0.25 was allowed and predicting no change gives 0.44. That supports a large change's direction, and not its size. The other quantities are unchecked. No measured shift was compared for Ra. No measured shift was compared for Yb.", "limits": "There is no silicon channel, gate metal or fixed charge, and the layer was put at the interface by hand. The potentials have no explicit long-range electrostatics. PET-MAD's energies favour large dipoles more than r²SCAN's do, so it probably exaggerates differences between layers. The slab's free faces can set its gap. The melt's height is fixed by an assumed volume for each oxide, which the added thickness mostly repeats.", "note": "This is one small glass. Its step scatters from glass to glass by 0.6 to 1.2 V, depending on the layer, so only the mean of many is a prediction. A state's shares are of its weight inside VASP's PAW spheres, and another division would give other shares.", "zero_of_the_shifts": "The blank only adds HfO₂ to HfO₂, which should shift nothing, yet its vacuum step lies 0.26 ± 0.05 V from that of the stack with no layer, for an unknown cause. So the zero of these shifts is unsure by about that much, and those from the blank were mostly more negative than the measured ones.", "threshold_shift_of_all_cells_V": {"mean": -0.791, "standard_error": 0.085, "cells": 128, "mean_from_the_stack_with_no_layer": -0.526}, "r2SCAN": {"vacuum_step_hafnia_less_silica_eV": -1.127, "slab_gap_eV": 3.728, "highest_filled_state_shares": {"O": 0.92, "Si": 0.0, "Hf": 0.04, "Ra": 0.01, "Yb": 0.03}, "lowest_empty_state_shares": {"O": 0.14, "Si": 0.0, "Hf": 0.86, "Ra": 0.0, "Yb": 0.0}, "threshold_shift_V": -0.495, "largest_force_left_eV_per_angstrom": 0.132, "dopants": {"Ra": {"effective_coordination_number": 5.73, "oxygen_bond_angstrom": 2.863, "share_of_its_oxygens_on_Si": 0.13, "share_of_its_oxygens_on_Hf": 0.87}, "Yb": {"effective_coordination_number": 5.47, "oxygen_bond_angstrom": 2.199, "share_of_its_oxygens_on_Si": 0.5, "share_of_its_oxygens_on_Hf": 0.65}}, "Si_O_Si_bridges": 43, "oxygens_on_one_Si": 10, "O_O_bonds": 0}, "structure_from_the_learned_potentials": {"cell_angstrom": [10.5, 10.5, 30.0], "elements": "O Si O Si O O O Si Si Si Si O O O O O O O Si O O O O O O O O Si Si O O O Si Si Si Si O O O O O Si O Si Si O O Si O O O Si Si Si O O Si O O O O O O O O O O Si Si O O Si O O O O Hf O Hf O Hf O O O O O O O Hf O O O O Hf O Hf Hf Hf Hf Hf O O O O O O O O Hf Hf O O O O O O O O Hf Hf O O Hf O Hf O O Hf O Hf O Hf O O Hf O Hf O Hf Hf O Hf O O O O O O Ra Ra Yb O Yb O Ra Yb O O O Ra O Yb", "tags": "111000110111011110001100110111010010110011110001111000000001000001000001122112111111121221121221221122221211112111222112122222222112112122121122111111111111111111", "positions_angstrom": [[10.223, 2.978, 10.752], [4.085, 0.516, 12.004], [6.452, 2.652, 9.862], [8.991, 2.382, 6.578], [5.299, 9.043, 7.477], [9.316, 6.219, 5.492], [4.357, 9.431, 11.722], [9.107, 2.007, 11.391], [4.609, 7.704, 8.06], [0.329, 4.502, 10.659], [6.22, 2.769, 11.462], [9.63, 1.243, 12.681], [9.418, 9.768, 7.839], [5.146, 0.964, 16.175], [6.975, 5.64, 10.058], [4.914, 6.727, 11.758], [4.301, 5.235, 9.734], [3.86, 3.095, 8.365], [1.38, 1.75, 6.936], [6.755, 5.609, 5.484], [3.425, 0.662, 13.446], [4.691, 7.917, 9.62], [10.026, 8.776, 5.49], [5.055, 3.831, 6.225], [5.55, 4.201, 11.774], [8.562, 1.066, 10.203], [8.08, 2.36, 7.931], [4.049, 7.971, 11.075], [0.388, 4.292, 13.73], [0.38, 5.043, 12.199], [10.437, 7.407, 7.689], [5.386, 1.452, 11.89], [5.292, 5.45, 6.158], [2.692, 6.386, 6.508], [2.499, 0.609, 9.518], [8.342, 5.941, 9.117], [1.385, 3.058, 13.583], [9.692, 5.387, 9.864], [0.071, 2.704, 6.85], [8.96, 0.892, 5.873], [1.809, 4.364, 9.92], [8.015, 9.842, 15.682], [2.442, 7.685, 11.067], [1.178, 8.8, 10.89], [9.948, 10.167, 6.341], [8.339, 5.241, 7.676], [8.464, 3.611, 5.658], [7.444, 1.581, 9.151], [7.751, 2.72, 12.058], [1.05, 9.488, 12.298], [2.852, 1.148, 11.046], [4.161, 2.634, 6.843], [5.199, 0.071, 7.992], [8.218, 5.172, 6.058], [0.951, 0.298, 6.338], [2.693, 2.35, 6.171], [10.4, 7.28, 6.058], [2.547, 5.174, 7.602], [3.906, 0.121, 8.97], [10.303, 8.301, 10.164], [8.208, 7.57, 8.958], [5.4, 6.366, 7.524], [3.919, 6.022, 5.474], [6.625, 0.3, 8.699], [1.715, 1.569, 8.5], [1.638, 9.789, 9.685], [4.995, 1.237, 6.866], [9.597, 8.398, 8.689], [3.162, 4.442, 8.929], [3.12, 7.67, 7.402], [1.366, 6.71, 5.657], [5.518, 5.496, 10.778], [8.303, 10.466, 19.521], [1.94, 9.737, 24.521], [1.941, 6.239, 24.526], [3.224, 2.297, 20.165], [5.274, 3.015, 15.957], [1.938, 2.736, 24.522], [4.728, 1.022, 20.4], [0.227, 6.276, 20.78], [1.692, 9.715, 19.209], [5.757, 0.892, 18.727], [5.74, 2.905, 20.774], [8.035, 5.078, 20.291], [0.581, 8.349, 18.154], [4.345, 4.489, 22.512], [4.959, 5.178, 15.884], [9.595, 4.495, 22.511], [3.091, 7.988, 24.097], [0.453, 9.93, 20.827], [5.682, 9.609, 20.94], [9.598, 7.987, 22.512], [0.315, 0.732, 18.565], [3.087, 0.987, 24.094], [6.866, 0.99, 22.709], [9.897, 4.546, 20.302], [0.505, 9.737, 22.992], [5.756, 6.239, 22.996], [4.384, 8.063, 20.407], [9.779, 1.054, 20.305], [9.592, 0.994, 22.509], [1.62, 4.489, 22.707], [9.631, 9.741, 24.46], [9.629, 2.741, 24.462], [4.774, 4.19, 18.646], [9.633, 6.239, 24.468], [10.319, 5.211, 18.348], [5.067, 6.163, 20.727], [4.866, 5.957, 17.671], [6.87, 3.956, 19.142], [6.87, 4.49, 22.706], [6.873, 5.65, 18.008], [2.818, 6.266, 17.449], [3.638, 9.994, 19.611], [4.341, 0.988, 22.512], [7.192, 6.238, 24.525], [4.382, 9.74, 24.47], [2.441, 7.843, 19.973], [7.583, 1.06, 17.998], [8.337, 0.989, 24.094], [2.442, 10.412, 17.358], [4.382, 6.236, 24.465], [8.341, 7.988, 24.096], [1.625, 7.988, 22.706], [3.088, 4.486, 24.096], [7.189, 2.741, 24.523], [6.872, 7.987, 22.708], [5.752, 2.74, 22.996], [7.191, 9.737, 24.522], [3.265, 0.483, 15.465], [6.342, 2.947, 14.398], [5.753, 9.738, 22.997], [0.254, 2.777, 20.847], [2.206, 4.832, 19.7], [0.502, 2.739, 22.993], [3.296, 2.594, 15.806], [8.339, 4.489, 24.095], [1.616, 0.988, 22.705], [3.848, 4.167, 20.483], [0.504, 6.24, 22.996], [8.521, 2.574, 19.279], [1.398, 6.496, 18.846], [4.347, 7.994, 22.515], [4.379, 2.738, 24.464], [7.061, 9.642, 17.013], [3.929, 9.064, 15.63], [5.107, 7.833, 18.505], [7.452, 10.398, 14.326], [1.497, 3.087, 17.42], [3.07, 6.695, 14.493], [0.235, 9.984, 16.609], [8.86, 0.763, 16.305], [1.222, 1.027, 13.027], [1.208, 0.436, 15.045], [8.826, 5.905, 15.98], [8.155, 1.966, 14.233], [9.175, 8.708, 15.73], [9.42, 3.783, 14.3], [0.811, 5.44, 14.818], [8.277, 7.869, 20.046], [6.904, 2.928, 17.31], [4.895, 9.702, 17.463]]}, "structure_after_r2SCAN": {"cell_angstrom": [10.5, 10.5, 30.0], "elements": "O Si O Si O O O Si Si Si Si O O O O O O O Si O O O O O O O O Si Si O O O Si Si Si Si O O O O O Si O Si Si O O Si O O O Si Si Si O O Si O O O O O O O O O O Si Si O O Si O O O O Hf O Hf O Hf O O O O O O O Hf O O O O Hf O Hf Hf Hf Hf Hf O O O O O O O O Hf Hf O O O O O O O O Hf Hf O O Hf O Hf O O Hf O Hf O Hf O O Hf O Hf O Hf Hf O Hf O O O O O O Ra Ra Yb O Yb O Ra Yb O O O Ra O Yb", "tags": "111000110111011110001100110111010010110011110001111000000001000001000001122112111111121221121221221122221211112111222112122222222112112122121122111111111111111111", "positions_angstrom": [[10.196, 2.984, 10.67], [4.138, 0.504, 12.039], [6.501, 2.646, 9.891], [8.991, 2.382, 6.578], [5.299, 9.043, 7.477], [9.316, 6.219, 5.492], [4.407, 9.425, 11.716], [9.163, 1.986, 11.39], [4.609, 7.704, 8.06], [0.33, 4.496, 10.634], [6.278, 2.757, 11.497], [9.738, 1.271, 12.684], [9.418, 9.768, 7.839], [5.358, 1.058, 16.348], [6.974, 5.638, 10.047], [4.93, 6.724, 11.762], [4.304, 5.212, 9.754], [3.86, 3.095, 8.365], [1.38, 1.75, 6.936], [6.755, 5.609, 5.484], [3.538, 0.627, 13.513], [4.689, 7.902, 9.617], [10.026, 8.776, 5.49], [5.055, 3.831, 6.225], [5.608, 4.193, 11.789], [8.58, 1.032, 10.217], [8.08, 2.36, 7.931], [4.063, 7.966, 11.08], [0.575, 4.291, 13.686], [0.394, 5.022, 12.163], [10.437, 7.407, 7.689], [5.447, 1.433, 11.905], [5.292, 5.45, 6.158], [2.692, 6.386, 6.508], [2.509, 0.622, 9.54], [8.342, 5.941, 9.117], [1.535, 3.039, 13.412], [9.701, 5.401, 9.843], [0.071, 2.704, 6.85], [8.96, 0.892, 5.873], [1.806, 4.352, 9.892], [8.314, 9.946, 15.932], [2.455, 7.711, 11.048], [1.187, 8.812, 10.889], [9.948, 10.167, 6.341], [8.339, 5.241, 7.676], [8.464, 3.611, 5.658], [7.47, 1.565, 9.165], [7.81, 2.69, 12.092], [1.054, 9.532, 12.28], [2.9, 1.126, 11.077], [4.161, 2.634, 6.843], [5.199, 0.071, 7.992], [8.218, 5.172, 6.058], [0.951, 0.298, 6.338], [2.693, 2.35, 6.171], [10.4, 7.28, 6.058], [2.547, 5.174, 7.602], [3.906, 0.121, 8.97], [10.315, 8.309, 10.154], [8.208, 7.57, 8.958], [5.4, 6.366, 7.524], [3.919, 6.022, 5.474], [6.625, 0.3, 8.699], [1.715, 1.569, 8.5], [1.63, 9.814, 9.682], [4.995, 1.237, 6.866], [9.597, 8.398, 8.689], [3.162, 4.442, 8.929], [3.12, 7.67, 7.402], [1.366, 6.71, 5.657], [5.529, 5.484, 10.791], [8.603, 10.606, 19.742], [2.271, 9.858, 24.723], [2.272, 6.36, 24.728], [3.595, 2.459, 20.337], [5.515, 3.087, 16.074], [2.269, 2.858, 24.724], [5.07, 1.146, 20.598], [0.561, 6.374, 20.998], [2.01, 9.816, 19.414], [6.054, 1.027, 18.918], [6.088, 3.014, 20.991], [8.357, 5.185, 20.461], [0.94, 8.452, 18.356], [4.676, 4.611, 22.714], [5.278, 5.23, 16.074], [9.926, 4.616, 22.713], [3.422, 8.109, 24.299], [0.809, 10.079, 21.043], [5.991, 9.741, 21.149], [9.929, 8.108, 22.714], [0.625, 0.824, 18.799], [3.418, 1.109, 24.296], [7.197, 1.111, 22.911], [10.211, 4.662, 20.512], [0.836, 9.858, 23.194], [6.087, 6.36, 23.198], [4.725, 8.192, 20.598], [10.09, 1.156, 20.507], [9.923, 1.115, 22.711], [1.951, 4.611, 22.909], [9.962, 9.862, 24.662], [9.96, 2.863, 24.664], [5.138, 4.377, 18.879], [9.964, 6.36, 24.67], [10.733, 5.269, 18.597], [5.47, 6.322, 20.987], [5.224, 6.075, 17.827], [7.22, 4.086, 19.266], [7.201, 4.612, 22.908], [7.228, 5.761, 18.149], [3.158, 6.342, 17.681], [3.955, 10.14, 19.806], [4.672, 1.11, 22.714], [7.523, 6.36, 24.727], [4.713, 9.861, 24.672], [2.79, 7.983, 20.18], [7.886, 1.186, 18.204], [8.668, 1.111, 24.296], [2.725, 10.585, 17.544], [4.713, 6.358, 24.667], [8.672, 8.109, 24.298], [1.956, 8.11, 22.908], [3.419, 4.608, 24.298], [7.52, 2.862, 24.725], [7.203, 8.109, 22.91], [6.083, 2.861, 23.198], [7.522, 9.859, 24.724], [3.496, 0.588, 15.568], [6.498, 2.942, 14.475], [6.084, 9.859, 23.199], [0.563, 2.886, 21.043], [2.643, 5.042, 20.003], [0.833, 2.861, 23.195], [3.546, 2.681, 15.9], [8.67, 4.611, 24.297], [1.947, 1.11, 22.907], [4.261, 4.315, 20.711], [0.835, 6.361, 23.198], [8.827, 2.687, 19.44], [1.746, 6.604, 19.082], [4.678, 8.116, 22.717], [4.71, 2.86, 24.666], [7.308, 9.799, 17.229], [4.182, 9.191, 15.829], [5.411, 7.95, 18.693], [7.767, 10.458, 14.548], [2.073, 3.084, 18.001], [3.35, 6.735, 14.738], [0.522, 10.128, 16.84], [9.148, 0.861, 16.536], [1.319, 0.975, 13.151], [1.445, 0.453, 15.188], [9.275, 5.926, 16.087], [8.341, 2.037, 14.276], [9.466, 8.805, 16.035], [9.628, 3.786, 14.332], [1.08, 5.453, 14.71], [8.532, 7.953, 20.196], [7.162, 3.014, 17.452], [5.127, 9.855, 17.645]]}, "run_times": ["melt and quench of 2 cells with the learned potential PET-MAD, 64 runs (162 atoms): 2,057 to 6,083 s each on 4 vCPUs (AMD EPYC, Intel Xeon).", "r²SCAN relaxation in VASP, 128 runs (162 atoms): 1,213 to 7,098 s each on 16 vCPUs (AMD EPYC, Intel Xeon).", "HSE06 single point in VASP, 4 runs (162 atoms): 1,849 to 2,240 s each on 16 vCPUs (AMD EPYC, Intel Xeon)."]}